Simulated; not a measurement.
{"formula": "Co2Pt", "space_group": "I4_1/amd", "property": "Bader charges", "method": {"name": "r²SCAN, with Bader's analysis of the density", "program": "our DFT code", "known_error": "In our tests on over 100 crystals, our DFT code's and VASP's mean charges of an element differed by 0.01 e in the median, and by about 0.3 e at most, in perchlorates, where our DFT code's match a calculation with all the electrons."}, "notes": ["Sites are numbered by element in the order of the structure's list, and are given only where an element's atoms differ by 0.05 e or more.", "A Bader charge is not an oxidation state: in a salt it's usually smaller, and in an alloy it also counts how the atoms share the space.", "Our own script averages the atoms' charges, and gives any maximum of the density on a bond between two like atoms of a non-metal or metalloid to those atoms.", "Electrons between the atoms, as in an electride, count as an atom's unless the density has a maximum there.", "The values leave out spin–orbit coupling.", "The remaining notes are on the crystal's structure and ground state.", "r²SCAN puts the magnetic metals Cr, Fe and Co too low in energy beside many of their compounds, so one that has been made can seem unstable, most of all where that element is among its competing phases.", "r²SCAN can give a metal moments that are too large, or that the real one lacks, and can choose the wrong order."], "structure": {"origin_choice": 2, "cell": {"a": 3.725, "c": 21.702}, "sites": [["Co", "8e", 0, 0.25, 0.1252], ["Co", "8e", 0, 0.25, 0.297], ["Pt", "8e", 0, 0.25, 0.7939]], "relaxed_in": "r²SCAN", "starting_structure": "a calculated one from the Alexandria database"}, "values": {"mean_charges_e": {"Co": 0.37, "Pt": -0.75}, "charges_of_unlike_sites_e": {"Co1": 0.33, "Co2": 0.42}, "mean_basin_volumes_Å3": {"Co": 10.3, "Pt": 17.0}}, "ground_state": {"method": "r²SCAN", "program": "our DFT code", "energy_above_hull_meV_per_atom": 29, "magnetic_order": "ferromagnetic"}, "run_times": {"this_property": ["Our DFT code, r²SCAN single point with Bader charges (12 atoms, 675 k-points, spin-polarised): 43 s on 16 vCPUs (AMD EPYC)."]}}